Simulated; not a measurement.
{"formula": "C2H8Br2Si2", "space_group": "Pbca", "property": "orbital make-up of the electronic states", "method": {"name": "r²SCAN+rVV10, with Löwdin's projections of the states", "program": "our DFT code", "known_error": "In our tests on 61 crystals, our DFT code and VASP agreed within 0.05 eV on a centre and 1 point on a share nine times in ten, but another choice of orbitals often changes a share by 10 to 60% of itself, and typically moves a centre by 0.1 eV, or by 0.3 for an early metal's d and 0.7 for a metal's p."}, "notes": ["Our DFT code projects the states on free atoms' orbitals, made orthogonal by Löwdin's method, and our own script averages over energy, so counts and shares are approximate.", "A shell's centre is the mean energy of the middle 80% of its filled states, over all its element's atoms, and its marks are the means around their 10% and 90% points. Its count includes its share of the bonds, so a formally empty shell has one too.", "Energies are from the valence-band top, and states are counted down to −12 eV, or −17 for Si 3p, C 2p and Br 4p. A shell may have gaps between its marks, so its centre is a mean and needn't be a level. Weight in a distant band can pull a mark far out, and the centre too.", "The shares of the highest filled and the lowest empty state are means over any states that are degenerate with them. Those within 0.3 eV can differ, since a flatter band nearby can outweigh that state.", "The rest of the states lies in shells that aren't named, such as most elements' outer s, or in no orbital, as between the atoms.", "These states are calculated without spin–orbit coupling, which would split Br 4p.", "The remaining notes are on the crystal's structure and ground state.", "In a crystal of molecules, the gap in r²SCAN+rVV10 was typically 35 to 45% narrower than by G₀W₀ in our tests."], "values": {"filled_shells": {"Si 3p": {"electrons_per_atom": 2.2, "centre_eV": null, "lower_mark_eV": null, "upper_mark_eV": -1.0}, "C 2p": {"electrons_per_atom": 3.5, "centre_eV": null, "lower_mark_eV": null, "upper_mark_eV": -0.7}, "H 1s": {"electrons_per_atom": 0.9, "centre_eV": -3.44, "lower_mark_eV": -7.8, "upper_mark_eV": -0.9}, "Br 4p": {"electrons_per_atom": 5.4, "centre_eV": -1.33, "lower_mark_eV": -3.6, "upper_mark_eV": -0.4}}, "shares_within_0.3_eV_of_the_valence_band_top_percent": {"Br 4p": 45, "C 2p": 27, "H 1s": 14, "Si 3p": 11, "the rest": 3}, "shares_within_0.3_eV_of_the_conduction_band_bottom_percent": {"Si 3p": 51, "Br 4p": 15, "H 1s": 5, "C 2p": 3, "the rest": 27}, "shares_of_the_highest_filled_state_percent": {"Br 4p": 40, "C 2p": 32, "H 1s": 14, "Si 3p": 12, "the rest": 3}, "shares_of_the_lowest_empty_state_percent": {"Si 3p": 51, "Br 4p": 16, "H 1s": 4, "C 2p": 4, "the rest": 25}}, "structure": {"cell": {"a": 7.876, "b": 9.843, "c": 9.869}, "sites": [["Si", "8c", 0.0395, 0.1907, 0.127], ["C", "8c", 0.073, 0.0518, 0.0016], ["H", "8c", 0.0904, 0.0988, 0.9019], ["H", "8c", 0.1249, 0.7613, 0.39], ["H", "8c", 0.1816, 0.2112, 0.636], ["H", "8c", 0.1936, 0.0022, 0.026], ["Br", "8c", 0.0244, 0.0907, 0.3324]], "relaxed_in": "r²SCAN+rVV10", "starting_structure": "a measured one from the Crystallography Open Database"}, "ground_state": {"method": "r²SCAN+rVV10", "program": "our DFT code", "energy_above_hull_meV_per_atom": 80, "magnetic_order": "none"}, "notes_on_the_results": {"notes": ["Part of Si 3p lies far down, among the s bands, which pull its lower mark down to −9.9 eV, and can pull its centre too, which comes out at −3.01 eV, so neither is given as a value.", "Part of C 2p lies far down, among the s bands, which pull its lower mark down to −7.2 eV, and can pull its centre too, which comes out at −3.49 eV, so neither is given as a value.", "The remaining notes are on the crystal's structure and ground state.", "Its volume ends 5% smaller than in the measured structure from which it began. The calculation leaves out thermal and zero-point expansion."]}, "run_times": {"this_property": ["Our DFT code, r²SCAN+rVV10 single point with density of states (56 atoms, 36 k-points, 252-point k-mesh for the density of states): 66 s on 16 vCPUs (AMD EPYC)."]}}